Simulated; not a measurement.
{"formula": "NaCd2AlSe4", "space_group": "I-42m", "property": "effective masses", "method": {"name": "r²SCAN+rVV10 without spin–orbit coupling or phonons, as the bare bands' conductivity masses, averaged over each edge's carriers at 300 K", "program": "The DFT code and BoltzTraP2 26.3.1", "known_error": "In our tests against HSE06 with spin–orbit coupling, r²SCAN's mean masses were 8% off for the electrons of 12 semiconductors and 13% off for the holes of nine, which were mostly too light."}, "notes": ["A carrier's mass is the harmonic mean over directions.", "The distance to the next band is the least at one k-point, among the states within 0.1 eV of the edge.", "Coordinates of k are in the reciprocal axes of the conventional cell.", "The remaining notes are on the crystal's structure and ground state.", "The gap in r²SCAN+rVV10 is typically 20 to 30% too narrow, by our tests."], "structure": {"cell": {"a": 6.333, "c": 10.834}, "sites": [["Na", "2a", 0, 0, 0], ["Cd", "4d", 0, 0.5, 0.25], ["Al", "2b", 0, 0, 0.5], ["Se", "8i", 0.2228, 0.2228, 0.3801]], "relaxed_in": "r²SCAN+rVV10", "starting_structure": "a calculated one from the Alexandria database"}, "values": {"electron_mass_mₑ": 0.18, "electron_masses_by_direction_mₑ": {"in the ab plane": 0.17, "along c": 0.19}, "electron_density_of_states_mass_mₑ": 0.17, "effective_density_of_conduction_states_at_300_K_per_cm3": 1.8e+18, "conduction_bottom_at": "Γ", "distance_to_the_next_conduction_band_eV": 1.64, "hole_mass_mₑ": 0.86, "hole_masses_by_direction_mₑ": {"in the ab plane": 1.1, "along c": 0.62}, "hole_density_of_states_mass_mₑ": 1.7, "effective_density_of_valence_states_at_300_K_per_cm3": 5.5e+19, "valence_top_at": "zone-boundary point k = (0.5, 0.5, 0)", "distance_to_the_next_valence_band_eV": 0.15}, "ground_state": {"method": "r²SCAN+rVV10", "program": "dft", "energy_above_hull_meV_per_atom": 14, "magnetic_order": "none"}, "notes_on_the_results": {"notes": ["The valence band comes within 0.02 eV of its top at Γ too."]}, "run_times": {"this_property": ["r²SCAN+rVV10 single point with band energies, 2 runs (8 atoms, 75 k-points): 20 s (bands at 30 k-points) and 24 s (bands at 78 k-points) on 4 vCPUs (Intel Xeon).", "r²SCAN+rVV10 single point with band energies, 4 runs (8 atoms, 75 k-points): from 18 s (bands at 175 k-points) to 30 s (bands at 252 k-points) on 16 vCPUs (Intel Xeon), summing to 92 s.", "BoltzTraP2, band interpolation and Boltzmann transport (8 atoms, 4 bands, 503 irreducible k-points): 13 s on 4 vCPUs (AMD EPYC).", "Together these used 28 vCPU-minutes."]}}